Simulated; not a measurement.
{"series": "Mn adatoms on faces of Al", "what_changes": "the face", "about": "These values are gathered from the members' own records, and the series may have further members that aren't given here. A pair of members is compared in the methods that have both. The methods disagree on it if two put it in opposite orders, each by more than any stated margin, and it's otherwise too close to tell if one is within that margin. Signs are counted likewise. A percentage is null where the mean size is within the margin. Agreement between methods doesn't show that they're right.", "quantities": [{"quantity": "barrier for hopping, in the easiest direction, in eV", "methods_and_checks": ["Plane-wave PAW in the DFT code. Sites and paths were searched on a learned potential that was corrected to each member's first method, and were converged in every semilocal one, while any hybrid's values are single points. A barrier for hopping is the highest saddle on the lowest route that was found from the adatom's lowest site to a copy of it, less that site's energy. On flat faces, mostly of metals, r²SCAN+rVV10's barriers have a median error of 26% against 87 measurements, which misses our mark of 20%."], "members": [{"member": "Al(100)", "r²SCAN+rVV10": 0.768, "PBEsol": 1.064, "RPBE": 0.854}, {"member": "Al(110)", "note": "Its own record lists a doubt, and the adatom is only metastable on the surface. A rearranged structure has an adsorption energy of -3.62 eV in r²SCAN+rVV10.", "r²SCAN+rVV10": 0.559, "PBEsol": 0.55, "RPBE": 0.557}, {"member": "Al(111)", "r²SCAN+rVV10": 0.037, "PBEsol": 0.043, "RPBE": 0.034}], "agreement": {"margin": 0.02, "all methods": {"on_each_member's_sign": {"agree": 3, "disagree": 0}, "on_each_pair's_order": {"agree": 3, "disagree": 0}}, "PBEsol against r²SCAN+rVV10": {"on_each_member's_sign": {"agree": 3, "disagree": 0}, "on_each_pair's_order": {"agree": 3, "disagree": 0}, "mean_difference": 0.0977, "mean_absolute_difference_as_percent_of_the_mean_size": 22.8, "mean_absolute_difference_in_changes_between_members_as_percent_of_their_mean_size": 41.7}, "RPBE against r²SCAN+rVV10": {"on_each_member's_sign": {"agree": 3, "disagree": 0}, "on_each_pair's_order": {"agree": 3, "disagree": 0}, "mean_difference": 0.027, "mean_absolute_difference_as_percent_of_the_mean_size": 6.7, "mean_absolute_difference_in_changes_between_members_as_percent_of_their_mean_size": 12.2}}}, {"quantity": "barrier for exchange with a surface atom, in eV", "methods_and_checks": ["Plane-wave PAW in the DFT code. Sites and paths were searched on a learned potential that was corrected to each member's first method, and were converged in every semilocal one, while any hybrid's values are single points. In an exchange the adatom takes a surface atom's place, and that atom becomes the adatom. On flat faces, mostly of metals, r²SCAN+rVV10's barriers have a median error of 26% against 87 measurements, which misses our mark of 20%."], "members": [{"member": "Al(100)", "r²SCAN+rVV10": 0.302, "PBEsol": 0.101, "RPBE": 0.147}, {"member": "Al(110)", "note": "Its own record lists a doubt, and the adatom is only metastable on the surface. A rearranged structure has an adsorption energy of -3.62 eV in r²SCAN+rVV10.", "r²SCAN+rVV10": 0.433, "PBEsol": 0.329, "RPBE": 0.38}], "agreement": {"margin": 0.02, "all methods": {"on_each_member's_sign": {"agree": 2, "disagree": 0}, "on_each_pair's_order": {"agree": 1, "disagree": 0}}, "PBEsol against r²SCAN+rVV10": {"on_each_member's_sign": {"agree": 2, "disagree": 0}, "on_each_pair's_order": {"agree": 1, "disagree": 0}, "mean_difference": -0.152, "mean_absolute_difference_as_percent_of_the_mean_size": 41.5, "mean_absolute_difference_in_changes_between_members_as_percent_of_their_mean_size": 74.0}, "RPBE against r²SCAN+rVV10": {"on_each_member's_sign": {"agree": 2, "disagree": 0}, "on_each_pair's_order": {"agree": 1, "disagree": 0}, "mean_difference": -0.104, "mean_absolute_difference_as_percent_of_the_mean_size": 28.3, "mean_absolute_difference_in_changes_between_members_as_percent_of_their_mean_size": 77.9}}}, {"quantity": "adsorption energy, in eV", "methods_and_checks": ["Plane-wave PAW in the DFT code. Sites and paths were searched on a learned potential that was corrected to each member's first method, and were converged in every semilocal one, while any hybrid's values are single points. An adsorption energy is from the clean slab and the free atom, and is negative where the atom binds. Against 26 measured adsorption energies of metal atoms, nearly all on metals, r²SCAN+rVV10's median error is 26% (0.53 eV; always guessing the measured median gives 15%), and it binds too strongly in 21. That misses our mark of 10%."], "members": [{"member": "Al(100)", "r²SCAN+rVV10": -2.669, "PBEsol": -3.345, "RPBE": -2.55}, {"member": "Al(110)", "note": "Its own record lists a doubt, and the adatom is only metastable on the surface. A rearranged structure has an adsorption energy of -3.62 eV in r²SCAN+rVV10.", "r²SCAN+rVV10": -3.105, "PBEsol": -3.688, "RPBE": -2.85}, {"member": "Al(111)", "r²SCAN+rVV10": -2.138, "PBEsol": -2.514, "RPBE": -1.849}], "agreement": {"margin": 0.02, "all methods": {"on_each_member's_sign": {"agree": 3, "disagree": 0}, "on_each_pair's_order": {"agree": 3, "disagree": 0}}, "PBEsol against r²SCAN+rVV10": {"on_each_member's_sign": {"agree": 3, "disagree": 0}, "on_each_pair's_order": {"agree": 3, "disagree": 0}, "mean_difference": -0.545, "mean_absolute_difference_as_percent_of_the_mean_size": 20.7, "mean_absolute_difference_in_changes_between_members_as_percent_of_their_mean_size": 31.0}, "RPBE against r²SCAN+rVV10": {"on_each_member's_sign": {"agree": 3, "disagree": 0}, "on_each_pair's_order": {"agree": 3, "disagree": 0}, "mean_difference": 0.221, "mean_absolute_difference_as_percent_of_the_mean_size": 8.4, "mean_absolute_difference_in_changes_between_members_as_percent_of_their_mean_size": 17.6}}}]}